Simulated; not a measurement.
{"formula": "Y2Zn7In", "space_group": "P-4m2", "property": "relaxed structure and formation energy", "method": {"name": "r²SCAN", "program": "dft", "known_error": "On alloys and other crystals with few anions or none in our tests, it missed measured formation enthalpies by 0.05 eV per atom and volumes by 1.5% on average. Its competing phases and elements may have used any of our builds. Put on one zero, their energies agreed within 0.13 meV per atom in nine of ten, but about one magnetic run in fifty ended in another state."}, "notes": ["A learned potential took the relaxation's first steps, and DFT finished it. No distortion of lower symmetry was looked for, except any that an order of spins or orbitals brings, so the crystal may be unstable against one.", "The hull is built from a list of measured and predicted phases of these elements, in the same method. Most of those were relaxed by a learned potential and then loosely by DFT, which in a few left the potential's cell as it was.", "In our tests the cohesive energies of 22 transition metals missed by 0.4 eV per atom on average, and a compound carries its elements' errors in proportion.", "The states at the Fermi level are averaged over about 0.1 eV.", "A label such as Zn1 counts that element's sites, in the structure's order.", "The formation energy is relative to hcp Y (ferromagnetic in r²SCAN, unlike the real metal; the moments lower that metal by about 40 meV per Y atom), hcp Zn and tetragonal In.", "Our list of phases has no other structure of this formula, so none was compared."], "structure": {"cell": {"a": 4.171, "c": 10.648}, "sites": [["Y", "2g", 0, 0.5, 0.2379], ["Zn", "1a", 0, 0, 0], ["Zn", "1b", 0.5, 0.5, 0], ["Zn", "1c", 0.5, 0.5, 0.5], ["Zn", "2g", 0, 0.5, 0.6502], ["Zn", "2g", 0, 0.5, 0.8728], ["In", "1d", 0, 0, 0.5]], "relaxed_in": "r²SCAN", "before_relaxation": {"source": "a guess, made by putting other elements into a known structure and scaling its cell", "space_group": "P-4m2", "cell": {"a": 4.17, "c": 10.905}, "sites": [["Y", "2g", 0, 0.5, 0.2501], ["Zn", "1a", 0, 0, 0], ["Zn", "1b", 0.5, 0.5, 0], ["Zn", "1c", 0.5, 0.5, 0.5], ["Zn", "2g", 0, 0.5, 0.639], ["Zn", "2g", 0, 0.5, 0.8635], ["In", "1d", 0, 0, 0.5]]}}, "values": {"formation_energy_eV_per_atom": -0.368, "energy_above_hull_meV_per_atom": 36, "cohesive_energy_eV_per_atom": 2.46, "band_gap_eV": 0.0, "states_at_fermi_level_per_eV_per_atom": 0.46, "unenhanced_sommerfeld_coefficient_mJ_per_K2_per_mol_of_atoms": 1.09, "density_g_per_cm3": 6.73, "volume_Å3_per_atom": 18.52, "magnetic_order": "none", "dimensions_of_bonding": 3, "is_polar": false, "nearest_neighbours_Å": {"Zn–Zn": 2.37, "Zn–In": 2.63, "Y–Zn": 3.18}, "neighbours": {"Y": "14 Zn (8 at 3.18, 4 at 3.28 and 2 at 3.48 Å) and 2 In at 3.48 Å", "Zn1 and Zn2": "8 Zn (4 at 2.49 and 4 at 2.95 Å) and 4 Y at 3.28 Å [distorted cuboctahedron]", "Zn3": "4 Zn at 2.63 Å, 4 In at 2.95 Å and 4 Y at 3.48 Å [distorted cuboctahedron]", "Zn4": "3 Zn (1 at 2.37 and 2 at 2.63 Å), 2 In at 2.63 Å and 4 Y at 3.18 Å", "Zn5": "5 Zn (1 at 2.37 and 4 at 2.49 Å) and 4 Y at 3.18 Å", "In": "8 Zn (4 at 2.63 and 4 at 2.95 Å) and 4 Y at 3.48 Å [distorted cuboctahedron]"}, "lowest_mixture_of_other_formulas": [{"formula": "Y3Zn22", "space_group": "I4_1/amd", "share_of_atoms": 0.357, "formation_energy_eV_per_atom": -0.3, "structure_is_by_analogy": true}, {"formula": "YZn5", "space_group": "P6/mmm", "share_of_atoms": 0.343, "formation_energy_eV_per_atom": -0.345, "structure_is_from": "the Materials Project"}, {"formula": "YZnIn", "space_group": "P6_3mc", "share_of_atoms": 0.3, "formation_energy_eV_per_atom": -0.593, "structure_is_by_analogy": true}], "energy_above_that_mixture_meV_per_atom": 36}, "notes_on_the_results": {"notes": ["No lower state came from starting with parallel or opposed spins."]}, "run_times": {"relaxation_and_ground_state": ["The learned potential PET-MAD, first guess at the structure, which DFT may not use (10 atoms): 22 s on 4 vCPUs (AMD EPYC).", "r²SCAN single point, 8 runs (10 atoms): from 14 s (196 k-points, light settings) to 40 s (196 k-points, spin-polarised, light settings) on 4 vCPUs (Intel Xeon), summing to 3.3 min.", "r²SCAN single point, 4 runs (20 atoms, spin-polarised, light settings): from 20 s (98 k-points) to 31 s (108 k-points) on 16 vCPUs (Intel Xeon), summing to 98 s.", "r²SCAN relaxation (10 atoms, 200 k-points, 5 steps): 40 s on 4 vCPUs (Intel Xeon).", "r²SCAN relaxation (10 atoms, 486 k-points, 5 steps): 22 s on 16 vCPUs (Intel Xeon).", "r²SCAN single point with band energies (10 atoms, 256 k-points, bands at 126 k-points): 17 s on 16 vCPUs (Intel Xeon).", "Together these used 54 vCPU-minutes."]}}